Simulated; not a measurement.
{"formula": "FeMoO4F", "space_group": "C2/c", "property": "band gap", "method": {"name": "HSE06, without phonons or spin–orbit coupling", "program": "dft", "known_error": "In our tests on 44 magnetic insulators of 3d metals, HSE06 missed the measured gap, mostly an edge of absorption, by 0.7 eV on average, and was usually too wide."}, "notes": ["Whether the gap is direct is judged in the zone of the magnetic cell, which is twice as large as the crystal's primitive cell and folds its bands.", "Excitations within a partly filled d shell can absorb light far below this gap.", "The remaining notes are on the crystal's structure and ground state.", "r²SCAN+U can choose the wrong magnetic order, or give one to a crystal that really has none."], "structure": {"cell": {"a": 7.897, "b": 7.713, "c": 7.639, "beta": 119.96}, "sites": [["Fe", "4a", 0, 0, 0], ["Mo", "4e", 0, 0.3851, 0.25], ["O", "8f", 0.0193, 0.2504, 0.4459], ["O", "8f", 0.2113, 0.4843, 0.8446], ["F", "4e", 0, 0.9419, 0.25]], "relaxed_in": "r²SCAN+U (U = 2.5 eV on Fe and 2.7 eV on Mo)", "starting_structure": "a calculated one from the Open Quantum Materials Database"}, "values": {"band_gap_eV": 3.88, "gap_type": "indirect, but nearly direct", "least_direct_gap_eV": 3.91, "sizes_of_the_largest_moments_within_atomic_spheres_μB": {"Fe": 4.07}}, "ground_state": {"method": "r²SCAN+U", "program": "dft", "energy_above_hull_meV_per_atom": 3, "band_gap_eV": 2.91, "magnetic_order": "antiferromagnetic"}, "notes_on_the_results": {"notes": ["The remaining notes are on the crystal's structure and ground state.", "The crystal's relaxation began in space group P-1 with 14 atoms in the primitive cell, and ended within 0.03 Å of the higher symmetry of space group C2/c."]}, "run_times": {"this_property": ["HSE06 single point with band energies (28 atoms, 20 k-points, bands at 7 k-points, spin-polarised): 57 s on 16 vCPUs (AMD EPYC)."]}}